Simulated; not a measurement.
{"material": "amorphous Al₇₀Ta₂₄Ti₆ oxide", "family": "amorphous high-κ oxides", "design": {"base": "Al", "second": "Ti", "second_percent": 6, "third": "Ta", "third_percent": 24, "fourth": null, "fourth_percent": 0, "nitrogen": 0}, "nominal_atomic_percent": {"Al": 25.27, "O": 63.9, "Ta": 8.66, "Ti": 2.17}, "method": "One cell of this glass, which learned potentials quenched from the melt and DFT then relaxed. One cell's values scatter about the glass's. Springs kept the hot anions from pairing. So fast a quench leaves more disorder than a real glass has, and the composition may really crystallise or unmix. VASP then calculated the cells in r²SCAN+rVV10 at one k-point, without spin. A learned potential proposes how the ions follow a strain or a field, and directions in which it slides are pinned. That can leave one cell's modulus a fifth too high. The moduli are Voigt's averages, an upper bound. Neighbours are counted within 1.32 times the cation's usual distance to its three nearest anions, and their means are over the cations. The mean bond length averages each kind of bond's median. The formation energy is from the elements' crystals and molecules, with no correction. The electrons' responses are plain r²SCAN's. The spectrum is of independent electrons on a finer mesh, with the empty bands raised by HSE06's shift. Tauc's line is fitted where α is 30,000 to 200,000 per cm, and no gap is given where it ends well below the cells' lowest transitions. The index is at 633 nm, from ε∞ in a finite field, with that spectrum's dispersion.", "check_against_measurements": {"summary": "Against measurements on dense films and bulk glasses of oxides and oxynitrides, this method's mean error, and its root-mean-square error in a change, were: density 1% low and 5% (45 cases); Young's modulus 18% low and 21% (29 cases); index 1% high and 3% (34 cases); dielectric constant κ 3% low and 37% (76 cases); Tauc gap 13% low and 23% (31 cases, and 1 with no value). Over amorphous materials of all sorts, they were 1% high and 2% for 50 bond lengths, and 1% high and 13% for 53 coordination numbers. No formation energy or thermal conductivity was compared.", "properties": {"density": {"bar": "met", "least_change_taken_as_resolved": "12%"}, "Young's modulus": {"bar": "missed, with an error in a change of 21% (23% among films), against a bar of 11% and 64% for predicting no change", "least_change_taken_as_resolved": "26%"}, "refractive index": {"bar": "missed, with an error in a change of 4.1% among films, against a bar of 3.5% and 19% for predicting no change", "least_change_taken_as_resolved": "7%"}, "dielectric constant κ": {"bar": "missed, with an error in a change of 37% (45% among films), against a bar of 15% and 90% for predicting no change", "least_change_taken_as_resolved": "57%"}, "Tauc gap": {"bar": "missed, with an error in a change of 23%, against a bar of 9% and 39% for predicting no change", "least_change_taken_as_resolved": "26%"}, "mean bond length": {"bar": "missed, with an error in a change of 2.7% among films, against a bar of 2% and 22% for predicting no change", "least_change_taken_as_resolved": "4%"}, "mean coordination number": {"bar": "missed, with an error in a change of 13% (15% among films), against a bar of 10% and 69% for predicting no change", "least_change_taken_as_resolved": "17%"}}}, "atoms_in_the_cell": {"Al": 25, "O": 64, "Ta": 9, "Ti": 2}, "density_g_per_cm3": 4.799, "youngs_modulus_gpa": 116.53, "mean_coordination": 4.806, "mean_bond_length_angstrom": 1.856, "formation_energy_ev_per_atom": -3.135, "static_dielectric_constant": 10.957, "refractive_index": 1.837, "tauc_gap_ev": 4.519, "bulk_modulus_gpa": 97.456, "shear_modulus_gpa": 44.795, "electronic_dielectric_constant": 3.282, "hse06_gap_between_levels_at_gamma_ev": 4.354, "failures": [], "structure_from_the_learned_potential": {"cubic_cell_side_angstrom": 10.621, "positions_angstrom": {"Al": [[2.236, 4.759, 2.876], [4.475, 7.697, 0.278], [1.391, 0.401, 2.178], [3.274, 6.894, 4.314], [6.994, 5.662, 10.542], [3.698, 5.437, 8.642], [5.862, 3.235, 9.577], [0.581, 2.6, 3.393], [4.637, 9.802, 4.099], [8.246, 1.863, 4.991], [6.717, 3.375, 2.08], [9.755, 4.421, 5.378], [3.713, 3.198, 0.51], [1.682, 9.059, 9.954], [10.155, 7.77, 8.769], [2.279, 5.182, 6.007], [0.409, 4.591, 8.194], [2.253, 0.774, 5.214], [2.375, 8.326, 2.35], [4.007, 2.297, 3.475], [9.245, 7.412, 4.116], [7.621, 3.282, 7.711], [7.976, 1.134, 10.07], [1.935, 5.6, 0.001], [8.328, 6.006, 7.808]], "O": [[7.561, 7.79, 3.854], [7.524, 2.597, 9.316], [6.312, 8.891, 7.711], [7.775, 1.834, 6.667], [0.404, 1.928, 1.731], [7.649, 0.176, 4.86], [3.156, 0.333, 1.804], [1.933, 9.961, 6.107], [2.813, 10.266, 9.279], [1.065, 0.938, 3.935], [6.05, 7.135, 10.131], [8.328, 7.588, 8.951], [3.814, 0.71, 4.322], [3.43, 6.507, 10.121], [9.799, 7.456, 2.365], [8.213, 9.229, 0.412], [5.231, 0.971, 6.958], [2.866, 8.571, 0.677], [4.266, 4.056, 9.639], [0.235, 5.547, 0.626], [0.059, 8.122, 10.426], [9.751, 2.776, 4.65], [9.233, 5.628, 4.161], [0.846, 10.348, 0.46], [4.827, 2.762, 2.0], [9.672, 0.964, 10.049], [2.638, 2.029, 6.368], [7.45, 5.063, 8.957], [0.466, 4.41, 3.058], [0.67, 4.551, 6.341], [7.319, 10.617, 8.856], [3.011, 5.11, 4.442], [3.48, 4.463, 7.058], [7.743, 6.266, 1.457], [10.526, 7.984, 5.074], [2.669, 4.484, 1.168], [10.036, 8.934, 7.443], [0.128, 3.241, 9.265], [5.091, 6.833, 4.668], [1.457, 8.055, 8.447], [6.314, 4.141, 0.49], [7.298, 1.24, 1.111], [5.218, 9.421, 10.492], [8.62, 3.845, 1.784], [2.318, 6.987, 5.929], [5.525, 9.339, 5.554], [8.663, 4.39, 6.786], [5.012, 1.703, 10.16], [3.385, 8.629, 3.769], [7.274, 2.188, 3.469], [5.023, 7.176, 1.905], [10.078, 6.091, 8.155], [9.112, 10.272, 2.594], [0.946, 9.289, 2.587], [2.502, 1.963, 10.557], [1.884, 5.192, 8.889], [4.892, 3.026, 4.872], [2.254, 6.633, 2.746], [5.806, 10.014, 2.805], [2.399, 2.964, 3.333], [7.41, 6.727, 6.48], [5.824, 3.431, 7.707], [4.687, 6.64, 7.626], [6.403, 4.762, 3.206]], "Ta": [[4.365, 2.761, 6.571], [9.644, 5.324, 2.04], [1.004, 8.467, 6.53], [3.851, 0.303, 0.016], [9.981, 9.079, 1.337], [7.0, 8.824, 9.602], [6.4, 6.572, 2.983], [7.374, 0.353, 2.784], [5.754, 7.505, 6.414]], "Ti": [[0.498, 1.903, 10.447], [6.659, 0.031, 6.763]]}}, "structure_relaxed_by_dft": {"cubic_cell_side_angstrom": 10.58, "positions_angstrom": {"Al": [[2.234, 4.676, 2.794], [4.387, 7.717, 0.334], [1.668, 0.522, 2.49], [3.144, 6.883, 4.188], [6.802, 5.741, 0.092], [3.651, 5.513, 8.558], [6.083, 3.549, 9.408], [0.538, 2.578, 3.412], [4.478, 9.692, 4.065], [8.293, 1.71, 4.942], [6.735, 3.311, 2.144], [9.707, 4.38, 5.419], [4.095, 3.325, 0.484], [1.83, 9.044, 9.709], [10.112, 7.65, 8.803], [2.261, 5.143, 5.926], [0.399, 4.453, 8.179], [2.25, 0.808, 5.399], [2.072, 8.26, 2.216], [4.008, 2.278, 3.516], [9.239, 7.399, 4.019], [7.771, 2.964, 7.616], [7.749, 1.167, 10.176], [1.973, 5.512, 10.577], [8.212, 5.877, 7.933]], "O": [[7.495, 7.683, 4.004], [7.669, 2.647, 9.319], [6.433, 8.823, 7.608], [7.952, 1.553, 6.647], [0.557, 1.754, 1.758], [7.556, 0.059, 4.814], [3.243, 0.403, 1.73], [1.912, 9.941, 6.253], [3.134, 10.168, 9.103], [1.041, 0.948, 4.124], [5.919, 7.165, 10.101], [8.269, 7.48, 9.017], [3.7, 0.677, 4.321], [3.37, 6.518, 10.06], [9.827, 7.278, 2.366], [8.098, 9.251, 0.398], [5.25, 0.989, 6.942], [2.779, 8.568, 0.628], [4.382, 4.133, 9.411], [0.277, 5.46, 0.549], [0.019, 8.322, 10.377], [9.716, 2.745, 4.646], [9.287, 5.61, 4.251], [0.999, 10.546, 10.328], [4.87, 2.707, 2.088], [9.434, 0.851, 10.547], [2.677, 2.061, 6.511], [7.216, 5.071, 9.117], [0.475, 4.327, 2.959], [0.686, 4.478, 6.338], [7.2, 0.048, 8.901], [2.976, 5.081, 4.348], [3.547, 4.559, 6.955], [7.628, 6.321, 1.531], [10.476, 8.2, 4.909], [2.84, 4.459, 1.141], [9.913, 8.742, 7.407], [0.158, 2.953, 9.093], [4.933, 6.86, 4.623], [1.433, 7.927, 8.372], [6.086, 4.165, 0.59], [7.086, 1.361, 1.234], [5.229, 9.436, 10.549], [8.503, 3.906, 1.814], [2.178, 6.933, 5.808], [5.364, 9.293, 5.551], [8.699, 4.253, 6.896], [5.114, 1.851, 10.072], [3.124, 8.632, 3.652], [7.254, 2.118, 3.545], [4.926, 7.069, 1.911], [9.985, 5.932, 8.273], [8.996, 10.211, 2.553], [0.877, 9.545, 2.182], [2.616, 2.112, 10.456], [1.889, 5.043, 8.86], [4.857, 2.983, 4.914], [2.125, 6.572, 2.645], [5.701, 9.831, 2.823], [2.381, 2.88, 3.32], [7.265, 6.494, 6.573], [6.046, 3.395, 7.551], [4.537, 6.784, 7.573], [6.362, 4.724, 3.287]], "Ta": [[4.409, 2.819, 6.644], [9.656, 5.381, 2.017], [0.934, 8.419, 6.45], [3.957, 0.418, 10.524], [9.938, 9.796, 0.861], [6.937, 8.786, 9.55], [6.323, 6.526, 3.04], [7.257, 0.256, 2.809], [5.709, 7.452, 6.35]], "Ti": [[0.773, 1.841, 10.389], [6.612, 10.542, 6.691]]}}, "run_times": ["melt and quench on the learned potential PET-MAD-S 1.6 (with VASP's single points, to correct its pressure), 6 runs (97 to 100 atoms): 5,681 to 6,074 s each on 4 vCPUs (AMD EPYC).", "r²SCAN+rVV10 relaxation in VASP, 6 runs (97 to 100 atoms): 214 to 1,735 s each on 16 vCPUs (AMD EPYC, Intel Xeon).", "r²SCAN response to a field in VASP, 4 runs (99 to 100 atoms): 687 to 1,555 s each on 16 vCPUs (AMD EPYC).", "r²SCAN+rVV10 force constants in VASP, 4 runs (99 to 100 atoms): 428 to 479 s each on 16 vCPUs (AMD EPYC).", "r²SCAN+rVV10 elastic constants in VASP, 6 runs (97 to 100 atoms): 567 to 1,385 s each on 16 vCPUs (AMD EPYC, Intel Xeon).", "HSE06 levels in VASP, 4 runs (99 to 100 atoms): 114 to 187 s each on 16 vCPUs (AMD EPYC, Intel Xeon).", "r²SCAN optical spectrum in VASP, 4 runs (99 to 100 atoms): 353 to 473 s each on 16 vCPUs (AMD EPYC, Intel Xeon)."]}